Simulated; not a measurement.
{"formula": "LaPd2Sb2", "space_group": "P4/nmm", "property": "Bader charges", "method": {"name": "r²SCAN, with Bader's analysis of the density", "program": "our DFT code", "known_error": "In our tests on over 100 crystals, our DFT code's and VASP's mean charges of an element differed by 0.01 e in the median, and by about 0.3 e at most, in perchlorates, where our DFT code's match a calculation with all the electrons."}, "notes": ["Sites are numbered by element in the order of the structure's list, and are given only where an element's atoms differ by 0.05 e or more.", "A Bader charge is not an oxidation state: in a salt it's usually smaller, and in an alloy it also counts how the atoms share the space.", "Our own script averages the atoms' charges, and gives any maximum of the density on a bond between two like atoms of a non-metal or metalloid to those atoms.", "Electrons between the atoms, as in an electride, count as an atom's unless the density has a maximum there.", "The values leave out spin–orbit coupling."], "caution": "The crystal's structure or ground state is in some doubt; see the notes after the results.", "structure": {"origin_choice": 2, "cell": {"a": 4.684, "c": 10.472}, "sites": [["La", "2c", 0.25, 0.25, 0.2416], ["Pd", "2a", 0.75, 0.25, 0], ["Pd", "2c", 0.25, 0.25, 0.624], ["Sb", "2b", 0.75, 0.25, 0.5], ["Sb", "2c", 0.25, 0.25, 0.8728]], "relaxed_in": "r²SCAN", "starting_structure": "a calculated one from the Materials Project"}, "values": {"mean_charges_e": {"La": 1.62, "Pd": -0.71, "Sb": -0.1}, "charges_of_unlike_sites_e": {"Pd1": -0.64, "Pd2": -0.78, "Sb1": -0.03, "Sb2": -0.17}, "mean_basin_volumes_Å3": {"La": 23.6, "Pd": 21.1, "Sb": 24.5}}, "ground_state": {"method": "r²SCAN", "program": "our DFT code", "energy_above_hull_meV_per_atom": 0, "magnetic_order": "none"}, "notes_on_the_results": {"notes": ["The remaining notes are on the crystal's structure and ground state.", "Learned potentials relaxed some other structures of this formula and put them higher, and DFT didn't calculate them, so one may still be lower."]}, "run_times": {"this_property": ["Our DFT code, r²SCAN single point with Bader charges (10 atoms, 384 k-points): 13 s on 4 vCPUs (AMD EPYC)."]}}